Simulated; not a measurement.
{"formula": "Sr2Ru2Ga3", "space_group": "C2/m", "property": "electric field gradients and quadrupole couplings", "method": {"name": "r²SCAN", "program": "dft", "known_error": "In our tests on 74 crystals, 83 quadrupole couplings of various elements lay typically 10% from the measured ones, and within 25% four times in five, though small ones can be far off."}, "notes": ["The gradients are for atoms at rest. Vzz is the tensor's principal value of largest size. A coupling is the size of eQVzz/h, for the isotope's tabulated quadrupole moment Q (Stone, IAEA, INDC(NDS)-0833, 2021). A site's number counts its element's sites in the structure's order."], "caution": "Some of these results are doubtful; see the notes after them.", "values": {"sites": {"Sr": {"Vzz_1e21_V_per_m2": -9.21, "asymmetry": 0.39, "isotope": "87Sr", "quadrupole_coupling_size_MHz": 67.9, "highest_NQR_line_MHz": 11.2}, "Ru": {"Vzz_1e21_V_per_m2": -10.5, "asymmetry": 0.63, "isotope": "101Ru", "quadrupole_coupling_size_MHz": 117, "highest_NQR_line_MHz": 32.9}, "Ga1": {"Vzz_1e21_V_per_m2": 11.9, "asymmetry": 0.63, "Vzz_axis": "at 83° to its shortest bond (to Ru)", "isotope": "69Ga", "quadrupole_coupling_size_MHz": 49.0, "highest_NQR_line_MHz": 26.1}, "Ga2": {"Vzz_1e21_V_per_m2": 9.81, "asymmetry": 0.57, "Vzz_axis": "along a", "isotope": "69Ga", "quadrupole_coupling_size_MHz": 40.6, "highest_NQR_line_MHz": 21.3}}}, "structure": {"cell": {"a": 11.188, "b": 3.962, "c": 7.748, "beta": 118.67}, "sites": [["Sr", "4i", 0.3616, 0, 0.2383], ["Ru", "4i", 0.3785, 0, 0.794], ["Ga", "2a", 0, 0, 0], ["Ga", "4i", 0.1625, 0, 0.4401]], "relaxed_in": "r²SCAN", "starting_structure": "a calculated one from the Alexandria database"}, "ground_state": {"method": "r²SCAN", "program": "dft", "energy_above_hull_meV_per_atom": 71, "magnetic_order": "none"}, "notes_on_the_results": {"notes": ["By Löwdin's projections, Ga1's p orbital along the axis of Vzz holds 0.63 electrons, and the two across it 0.75 each on average; Ga2's p orbital along the axis of Vzz holds 0.66 electrons, and the two across it 0.74 each on average. These counts move charge from anions to cations, so they compare only between sites with like neighbours, and to about 0.03 electron. In our tests an imbalance of under 0.2 electron followed the gradient poorly.", "At Sr and Ru, a coarser mesh of k-points may change the gradient by up to a quarter, or by 0.04 × 10²¹ V/m² where it is small."]}, "run_times": {"this_property": ["r²SCAN single point with electric field gradients, 2 runs (7 atoms): 21 s (2,904 k-points) and 23 s (1,323 k-points) on 16 vCPUs.", "r²SCAN single point (7 atoms, 675 k-points, spin-polarised): 72 s on 16 vCPUs (Intel Xeon).", "Together these used 31 vCPU-minutes."]}}